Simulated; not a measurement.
{"formula": "Pd2CuAu2", "space_group": "C2/m", "property": "plasma frequency and Fermi velocity", "method": {"name": "r²SCAN", "program": "The DFT code and BoltzTraP2 26.3.1", "known_error": "In our tests on 28 metals, its plasma frequencies missed the measured ones by 13% in the median and were mostly too high, most of all in the magnets Fe and FeSn, at 1.7 and 2.6 times the measured."}, "notes": ["BoltzTraP2 interpolated the bands from 16646 irreducible k-points. The sums over the Fermi surface are at 300 K, without spin–orbit coupling. The plasma frequency is Drude's, unscreened. All electrons are taken to have one mean free path λ, which isn't calculated. Correlations that make electrons heavier are left out."], "structure": {"cell": {"a": 8.855, "b": 3.878, "c": 8.935, "beta": 90.45}, "sites": [["Pd", "4i", 0.0523, 0, 0.3458], ["Pd", "4i", 0.1529, 0, 0.0514], ["Cu", "4i", 0.2515, 0, 0.7537], ["Au", "4i", 0.3486, 0, 0.4472], ["Au", "4i", 0.4485, 0, 0.1508]], "relaxed_in": "r²SCAN", "starting_structure": "a calculated one from the Alexandria database"}, "values": {"plasma_frequency_eV": 5.17, "rms_fermi_velocity_1e5_m_per_s": 6.84, "resistivity_times_mean_free_path_1e-16_ohm_m2": 13.6, "lowest_plasma_frequency_eV": 4.85, "highest_plasma_frequency_eV": 5.37, "resistivity_times_mean_free_path_along_best_axis_1e-16_ohm_m2": 13.2, "resistivity_times_mean_free_path_along_worst_axis_1e-16_ohm_m2": 14.5}, "ground_state": {"method": "r²SCAN", "program": "dft", "energy_above_hull_meV_per_atom": 28, "magnetic_order": "none"}, "notes_on_the_results": {"notes": ["The plasma frequency is 5.37 eV at 8° from [101], 5.27 along b and 4.85 at 8° from [10−1], with a root mean square of 5.17. On their own k-mesh, these sums have 0.33 states per eV and atom at the Fermi level.", "The resistivity times λ is 14.5 × 10⁻¹⁶ Ω m² at 12° from [10−1] and 13.2 across that direction, with a harmonic mean of 13.6."]}, "run_times": {"this_property": ["r²SCAN single point with band energies, 39 runs (10 atoms, 320 k-points): from 14 s (bands at 163 k-points) to 36 s (bands at 924 k-points) on 16 vCPUs (AMD EPYC), summing to 16 min.", "BoltzTraP2, band interpolation and Boltzmann transport, 4 runs (10 atoms, 7 bands): from 12 s (163 irreducible k-points) to 42 s (2,783 irreducible k-points) on 4 vCPUs (Intel Xeon), summing to 84 s.", "BoltzTraP2, band interpolation and Boltzmann transport, 2 runs (10 atoms, 7 bands): 4.7 min (8,096 irreducible k-points) and 17 min (16,646 irreducible k-points) on 32 vCPUs (AMD EPYC).", "Together these used 16 vCPU-hours."]}}